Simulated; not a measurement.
{"formula": "Cs2NbF7", "space_group": "C2/c", "property": "effective masses", "method": {"name": "r²SCAN without spin–orbit coupling or phonons, as the bare bands' conductivity masses, averaged over each edge's carriers at 300 K", "program": "The DFT code and BoltzTraP2 26.3.1"}, "notes": ["A carrier's mass is the harmonic mean over directions.", "The distance to the next band is the least at one k-point, among the states within 0.1 eV of the edge.", "A density-of-states mass gives the effective density of states at 300 K, and can lie under the conductivity mass where a band isn't parabolic.", "Values are capped at 50 mₑ. A heavier mass is only rough, and the interpolation's noise can make it far too light.", "Coordinates of k are in the reciprocal axes of the conventional cell.", "The remaining notes are on the crystal's structure and ground state.", "The gap of a halide in r²SCAN is typically 25 to 35% too narrow, by our tests."], "caution": "Some of these results are doubtful; see the notes after them.", "structure": {"cell": {"a": 15.099, "b": 6.98, "c": 9.544, "beta": 131.87}, "sites": [["Cs", "8f", 0.171, 0.0245, 0.2412], ["Nb", "4e", 0, 0.5551, 0.25], ["F", "4e", 0, 0.8454, 0.25], ["F", "8f", 0.0707, 0.3743, 1.0031], ["F", "8f", 0.0982, 0.3289, 0.3985], ["F", "8f", 0.1494, 0.3892, 0.8116]], "relaxed_in": "r²SCAN", "starting_structure": "a calculated one from the Alexandria database"}, "values": {"electron_mass_mₑ": 26, "electron_masses_by_direction_mₑ": {"at 2° from c": 11, "along b": 48, "at 2° from the normal to the bc plane": "over 50"}, "electron_density_of_states_mass_mₑ": 19, "effective_density_of_conduction_states_at_300_K_per_cm3": 2e+21, "conduction_bottom_at": "near k = (0.05, 0.49, −0.01)", "distance_to_the_next_conduction_band_eV": 0.0, "hole_mass_mₑ": 28, "hole_masses_by_direction_mₑ": {"along c": 15, "along b": 31, "normal to the bc plane": "over 50"}, "hole_density_of_states_mass_mₑ": 18, "effective_density_of_valence_states_at_300_K_per_cm3": 1.9e+21, "valence_top_at": "near k = (0.05, 0.49, −0.01)", "distance_to_the_next_valence_band_eV": 0.0}, "ground_state": {"method": "r²SCAN", "program": "dft", "energy_above_hull_meV_per_atom": 21, "magnetic_order": "none"}, "notes_on_the_results": {"notes": ["Electrons, whose edge lies at a point near k = (0.05, 0.49, −0.01): 11.4 mₑ at 2° from c, 48.5 along b and 170 at 2° from the normal to the bc plane, with a harmonic mean of 26.3. Their density-of-states mass, with all bands and valleys, is 18.8 mₑ. At the edge's own wavevector, the next band lies 0.10 eV higher. Among the states within 0.1 eV of the edge, that vertical distance falls to zero.", "Holes, whose edge lies at a point near k = (0.05, 0.49, −0.01): 14.8 mₑ along c, 31.0 along b and 130 normal to the bc plane, with a harmonic mean of 27.9. Their density-of-states mass, with all bands and valleys, is 18.0 mₑ. At the edge's own wavevector, the next band lies 0.08 eV lower. Among the states within 0.1 eV of the edge, that vertical distance falls to zero.", "The remaining notes are on the crystal's structure and ground state.", "The crystal lies 21 meV per atom above another structure of this formula, one built by analogy with a form of K₂NbF₇, in space group P2_1/c."], "on_the_method": {"known_error": "We have no test on bands as narrow as its electrons' and holes', whose masses depend strongly on the functional, and whose real carriers often hop as small polarons."}}, "run_times": {"this_property": ["r²SCAN single point with band energies, 4 runs (20 atoms, 30 k-points): from 7 s (bands at 46 k-points) to 48 s (bands at 320 k-points) on 16 vCPUs (AMD EPYC), summing to 98 s.", "r²SCAN single point with band energies (20 atoms, 30 k-points, bands at 1 k-point): 7 s on 4 vCPUs (AMD EPYC).", "BoltzTraP2, band interpolation and Boltzmann transport (20 atoms, 11 bands, 162 irreducible k-points): 4 s on 4 vCPUs (AMD EPYC).", "Together these used 27 vCPU-minutes."]}}